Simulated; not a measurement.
{"formula": "NiAuTe4", "space_group": "P2/m", "property": "magnetic moments under pressure", "method": {"name": "r²SCAN+rVV10, from cells of slightly less and more volume with the shape and atoms relaxed, at 0 K", "program": "dft", "known_error": "In our tests of r²SCAN on three strongly magnetic metals, the net moment's fall with pressure was within 12% of the measured one in two of them, but three times too small in YFe₂, and in 29 crystals whose d ln m/d ln V was 1 or more, another meta-GGA found no magnetic order in half, and typically differed by a factor of two in the rest."}, "notes": ["The values leave out spin–orbit coupling."], "caution": "The crystal's structure or ground state is in some doubt; see the notes after the results.", "structure": {"cell": {"a": 5.19, "b": 3.99, "c": 7.213, "beta": 89.47}, "sites": [["Ni", "1a", 0, 0, 0], ["Au", "1f", 0, 0.5, 0.5], ["Te", "2m", 0.2468, 0, 0.6843], ["Te", "2n", 0.2807, 0.5, 0.126]], "relaxed_in": "r²SCAN+rVV10", "starting_structure": "a calculated one, made by putting other elements into a structure from the Materials Project or the Crystallography Open Database and relaxing it with the learned potential PET-OMat"}, "values": {"log_moment_slope_with_log_volume": null, "hydrostatic_bulk_modulus_GPa": null}, "ground_state": {"method": "r²SCAN+rVV10", "program": "dft", "energy_above_hull_meV_per_atom": 25, "magnetic_order": "ferromagnetic", "kind_of_order_is_decided_in_this_method": false}, "notes_on_the_results": {"notes": ["The moments end in another state, even with no strain, so the numbers that follow may be far off, and don't count as results. With 2% less and more volume (steps of 0.02 in ln V), and the shape and atoms relaxed, in the same magnetic order, the pressure changes by +0.73 and −0.44 GPa, which is a bulk modulus of 29.4 GPa. Each 1% of volume changes a by 0.50%, b by 0.08% and c by 0.43%, and the angles too. The moments are too weak for a slope, at 0.036 μB per atom. From the squeezed cell to the stretched one, the integral of the spin density's size is 0.000, 0.036 and 0.084 μB per atom.", "The remaining notes are on the crystal's structure and ground state.", "The magnetic order is undecided, since the lowest states are too close to rank with confidence. DFT often gives a metal weak moments that the real one lacks, so this one's may not be real."]}, "run_times": {"this_property": ["r²SCAN+rVV10 relaxation in a fixed cell, 13 runs (6 atoms, 560 k-points, spin-polarised): from 39 s (4 steps) to 1.9 min (5 steps) on 16 vCPUs (AMD EPYC), summing to 12 min."]}}